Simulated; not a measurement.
{"formula": "CsFePuS3", "space_group": "P2_1/m", "property": "Bader charges", "method": {"name": "r²SCAN+rVV10, with Bader's analysis of the density", "program": "our DFT code", "known_error": "In our tests on over 100 crystals, our DFT code's and VASP's mean charges of an element differed by 0.01 e in the median, and by about 0.3 e at most, in perchlorates, where our DFT code's match a calculation with all the electrons."}, "notes": ["Sites are numbered by element in the order of the structure's list, and are given only where an element's atoms differ by 0.05 e or more.", "A Bader charge is not an oxidation state: in a salt it's usually smaller, and in an alloy it also counts how the atoms share the space.", "Our own script averages the atoms' charges, and gives any maximum of the density on a bond between two like atoms of a non-metal or metalloid to those atoms.", "Electrons between the atoms, as in an electride, count as an atom's unless the density has a maximum there.", "The values leave out spin–orbit coupling.", "The remaining notes are on the crystal's structure and ground state.", "A partly filled 5f shell has several states in r²SCAN, and a calculation can end in one that is up to 0.1 eV per atom above the lowest, with another gap and another ranking of the magnetic orders.", "r²SCAN puts the filled 5f levels of plutonium too high and the empty ones too low, which can close a gap, and then makes its magnetic order unreliable.", "r²SCAN+rVV10 can give a metal moments that are too large, or that the real one lacks, and can choose the wrong order.", "r²SCAN puts the magnetic metals Cr, Fe and Co too low in energy beside many of their compounds, so this crystal's energy above the hull may be too high."], "caution": "The crystal's structure or ground state is in some doubt; see the notes after the results.", "values": {"mean_charges_e": {"Cs": 0.82, "Fe": 0.92, "Pu": 1.82, "S": -1.19}, "charges_of_unlike_sites_e": {"S1": -1.19, "S2": -1.23, "S3": -1.14}, "mean_basin_volumes_Å3": {"Cs": 36.8, "Fe": 12.7, "Pu": 20.0, "S": 31.2}}, "structure": {"cell": {"a": 9.479, "b": 4, "c": 9.612, "beta": 110.6}, "sites": [["Cs", "2e", 0.2067, 0.25, 0.2347], ["Fe", "2e", 0.0712, 0.25, 0.5898], ["Pu", "2e", 0.6679, 0.25, 0.1555], ["S", "2e", 0.127, 0.25, 0.8416], ["S", "2e", 0.5326, 0.25, 0.8495], ["S", "2e", 0.8126, 0.25, 0.4659]], "relaxed_in": "r²SCAN+rVV10", "starting_structure": "a calculated one from the Alexandria database"}, "ground_state": {"method": "r²SCAN+rVV10", "program": "our DFT code", "energy_above_hull_meV_per_atom": 34, "magnetic_order": "ferrimagnetic", "kind_of_order_is_decided_in_this_method": false}, "notes_on_the_results": {"notes": ["The basins leave out 4% of the cell, where the density is under 0.001 electrons per bohr³.", "The remaining notes are on the crystal's structure and ground state.", "The ground state's moments on plutonium are the spins alone, without the orbital moments that spin–orbit coupling brings. The real moments on plutonium, and their order, may be quite different, or they may vanish.", "The magnetic order is undecided, since the lowest states are too close to rank with confidence.", "The ground state's bands, in r²SCAN+rVV10, touch or overlap only slightly, and that functional can close a real gap.", "Spin–orbit coupling takes the ground state's density of states at the Fermi level from 0.12 to 0.16 per eV per atom."]}, "run_times": {"this_property": ["Our DFT code, r²SCAN+rVV10 single point with Bader charges (12 atoms, 240 k-points, spin-polarised): 2.9 min on 16 vCPUs (Intel Xeon)."]}}